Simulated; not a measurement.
{"formula": "AgCuHgSiS4", "space_group": "I-4", "property": "surface energy and band edges", "of": {"face": "(1 0 1)", "terminations": ["S, with Cu at 0.34 Å beneath it as cut", "Hg, with S at 0.71 Å beneath it as cut"]}, "method": {"name": "r²SCAN on a slab", "program": "dft"}, "notes": ["The cut breaks 6.0 Hg–S (2.60 Å), 3.0 Ag–S (2.53 Å) and 3.0 Cu–S (2.29 Å) bonds per nm², for the two new faces together.", "The slab's two sides differ, so its energy and stress are their means, and any pair of numbers is in the order of the terminations.", "The slab is bare and stoichiometric. A learned potential (PET-OMat) chose its cut.", "The values leave out spin–orbit coupling.", "The remaining notes are on the crystal's structure and ground state.", "r²SCAN puts Cu's and Ag's filled d levels too high, so such a compound's gap is typically 0.6 to 1.1 eV too narrow, and can close."], "caution": "Some of these results are doubtful; see the notes after them.", "structure": {"cell": {"a": 5.574, "c": 10.657}, "sites": [["Ag", "2a", 0, 0, 0], ["Cu", "2b", 0, 0, 0.5], ["Hg", "2c", 0, 0.5, 0.25], ["Si", "2d", 0, 0.5, 0.75], ["S", "8g", 0.197, 0.2662, 0.6277]], "relaxed_in": "r²SCAN", "starting_structure": "a calculated one from the Open Quantum Materials Database", "slab": {"atoms": 80, "thickness_A": 24.7, "surface_cell": {"a": 6.63, "b": 10.3, "gamma": 100.9}}}, "values": {"mean_surface_energy_J_per_m2": null, "ionisation_energy_eV": null, "electron_affinity_eV": null}, "ground_state": {"method": "r²SCAN", "program": "dft", "energy_above_hull_meV_per_atom": 7, "magnetic_order": "none"}, "notes_on_the_results": {"notes": ["As cut, the slab has an electric field inside, from a polar cut or from charge that passes between its sides, and it wasn't relaxed. Another termination of this face needn't have one. Such a field tilts a slab's levels, and makes its energy depend on its thickness. So its figures are unreliable, and none is given as a value."], "on_the_method": {"known_error": "None applies, since it gives no value."}}, "run_times": {"this_property": ["The learned potential PET-OMat, first guess at the structure, which DFT may not use (8 atoms): 9 s on 4 vCPUs (AMD EPYC).", "The learned potential PET-OMat, screening and relaxations of candidate slabs, 3 runs (at most 128 atoms): from 60 s (1 face) to 5.8 min (14 faces) on 16 vCPUs (Intel Xeon), summing to 8.2 min.", "r²SCAN single point, 24 runs: from 15 s (16 atoms, 105 k-points) to 12 min (96 atoms, 35 k-points, cell with vacuum) on 16 vCPUs (AMD EPYC), summing to 45 min.", "r²SCAN single point, 4 runs: from 21 s (24 atoms, 9 k-points, cell with vacuum) to 50 s (16 atoms, 132 k-points) on 4 vCPUs (AMD EPYC), summing to 1.9 min.", "r²SCAN relaxation in a fixed cell, 8 runs (cell with vacuum): from 14 s (24 atoms, 16 k-points, 5 steps) to 3.9 min (96 atoms, 6 k-points, 10 steps) on 16 vCPUs (AMD EPYC), summing to 12 min.", "r²SCAN single point with band energies, 4 runs (cell with vacuum): from 57 s (32 atoms, 36 k-points, bands at 38 k-points) to 4.5 min (96 atoms, 12 k-points, bands at 17 k-points) on 16 vCPUs (AMD EPYC), summing to 9.8 min.", "r²SCAN single point with band energies, 2 runs (8 atoms, bands at 1 k-point): 7 s (5×5×5 k-mesh) and 8 s (128 k-points) on 4 vCPUs (AMD EPYC).", "HSE06 single point with band energies (8 atoms, 5×5×5 k-mesh, bands at 2 k-points): 35 s on 16 vCPUs (AMD EPYC).", "HSE06 single point, 3 runs (cell with vacuum): from 3.8 min (24 atoms, 9 k-points) to 24 min (48 atoms, 6 k-points) on 16 vCPUs (AMD EPYC), summing to 38 min.", "HSE06 single point (64 atoms, 6 k-points, cell with vacuum): 52 min on 32 vCPUs (AMD EPYC).", "Together these used 58 vCPU-hours.", "These runs were for 5 cuts of its faces together."]}}